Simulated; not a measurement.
{"formula": "Rb2NpF7", "space_group": "C2/c", "property": "electric field gradients and quadrupole couplings", "method": {"name": "r²SCAN+U (U = 1 eV on Np)", "program": "dft", "known_error": "In our tests on 74 crystals, none a known magnet or with a U, 83 quadrupole couplings lay typically 10% from the measured ones, but small ones can be far off, and in four salts with nearly degenerate d orbitals Fe's Mössbauer splittings were mostly 1.6 to 3 times too large."}, "notes": ["The gradients are for atoms at rest. Vzz is the tensor's principal value of largest size. A coupling is the size of eQVzz/h, for the isotope's tabulated quadrupole moment Q (Stone, IAEA, INDC(NDS)-0833, 2021). A site's number counts its element's sites in the structure's order.", "Spin–orbit coupling is left out, which can move the gradients at and beside Np. In our tests it moved some heavy elements' by next to nothing, and Bi's in Bi₂Se₃ by over half.", "The gradients are those of the magnetic state, whose order, uneven filling of the orbitals or slight distortion can give a site a gradient or an asymmetry that the structure's symmetry forbids. Where it makes a site's atoms differ, the largest is given. An NQR line leaves out the hyperfine field of that order, which would split it.", "The remaining notes are on the crystal's structure and ground state.", "The ground state's moments on neptunium are the spins alone, without the orbital moments that spin–orbit coupling brings. The real moments on neptunium, and their order, may be quite different, or they may vanish.", "With spin–orbit coupling a gap in r²SCAN+U is usually too narrow, so it needn't be nearer the real one than the gap without.", "r²SCAN+U can choose the wrong magnetic order, or give one to a crystal that really has none."], "caution": "Some of these results are doubtful; see the notes after them.", "values": {"sites": {"Rb": {"Vzz_1e21_V_per_m2": -2.51, "asymmetry": 0.96, "Vzz_axis": "at 31° to its shortest bond (to F)", "isotope": "87Rb", "quadrupole_coupling_size_MHz": 8.11, "highest_NQR_line_MHz": 4.63}, "Np": {"Vzz_1e21_V_per_m2": null}, "F1": {"Vzz_1e21_V_per_m2": 6.29, "asymmetry": 0.22}, "F2": {"Vzz_1e21_V_per_m2": 5.76, "asymmetry": 0.54}, "F3": {"Vzz_1e21_V_per_m2": 5.23, "asymmetry": 0.21}, "F4": {"Vzz_1e21_V_per_m2": 5.73, "asymmetry": 0.18}}}, "structure": {"cell": {"a": 14.023, "b": 6.952, "c": 8.078, "beta": 124.4}, "sites": [["Rb", "8f", 0.1717, 0.01, 0.115], ["Np", "4e", 0, 0.4734, 0.25], ["F", "4e", 0, 0.1559, 0.25], ["F", "8f", 0.0743, 0.3732, 0.0808], ["F", "8f", 0.1104, 0.2905, 0.7904], ["F", "8f", 0.1702, 0.3804, 0.4807]], "relaxed_in": "r²SCAN+U (U = 1 eV on Np)", "starting_structure": "a calculated one from the Alexandria database"}, "ground_state": {"method": "r²SCAN+U", "program": "dft", "energy_above_hull_meV_per_atom": 0, "magnetic_order": "ferromagnetic", "kind_of_order_is_decided_in_this_method": false}, "notes_on_the_results": {"notes": ["In 10²¹ V/m², Vzz comes out as +43.1 (asymmetry 0.63) at Np. That isn't given as a value, since the f shell may be partly filled, and this calculation can't be relied on for which of its orbitals are filled.", "Where the asymmetry is near 1, Vzz's sign and axis say little.", "The remaining notes are on the crystal's structure and ground state.", "The magnetic order is undecided, since the lowest states are too close to rank with confidence.", "The electrons with a U may settle in several states, and this is the lowest that a search found in this cell."]}, "run_times": {"this_property": ["r²SCAN+U single point with electric field gradients (20 atoms, 128 k-points, spin-polarised): 44 s on 16 vCPUs (Intel Xeon)."]}}